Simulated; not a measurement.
{"formula": "Th2Co7", "space_group": "R-3m", "property": "Bader charges", "method": {"name": "r²SCAN, with Bader's analysis of the density", "program": "our DFT code", "known_error": "In our tests on over 100 crystals, our DFT code's and VASP's mean charges of an element differed by 0.01 e in the median, and by about 0.3 e at most, in perchlorates, where our DFT code's match a calculation with all the electrons."}, "notes": ["Sites are numbered by element in the order of the structure's list, and are given only where an element's atoms differ by 0.05 e or more.", "A Bader charge is not an oxidation state: in a salt it's usually smaller, and in an alloy it also counts how the atoms share the space.", "Our own script averages the atoms' charges, and gives any maximum of the density on a bond between two like atoms of a non-metal or metalloid to those atoms.", "Electrons between the atoms, as in an electride, count as an atom's unless the density has a maximum there.", "The values leave out spin–orbit coupling.", "The remaining notes are on the crystal's structure and ground state.", "r²SCAN puts the magnetic metals Cr, Fe and Co too low in energy beside many of their compounds, so one that has been made can seem unstable, most of all where that element is among its competing phases.", "r²SCAN can give a metal moments that are too large, or that the real one lacks, and can choose the wrong order."], "caution": "The crystal's structure or ground state is in some doubt; see the notes after the results.", "values": {"mean_charges_e": {"Th": 1.38, "Co": -0.39}, "charges_of_unlike_sites_e": {"Th1": 1.17, "Th2": 1.59, "Co1": -0.69, "Co2": -0.35, "Co3": -0.37, "Co4": -0.26, "Co5": -0.43}, "mean_basin_volumes_Å3": {"Th": 20.5, "Co": 13.3}}, "structure": {"cell": {"a": 4.918, "c": 38.347}, "sites": [["Th", "6c", 0, 0, 0.3528], ["Th", "6c", 0, 0, 0.4466], ["Co", "3a", 0, 0, 0], ["Co", "6c", 0, 0, 0.116], ["Co", "6c", 0, 0, 0.218], ["Co", "9d", 0.5, 0, 0.5], ["Co", "18h", 0.1659, 0.8341, 0.9403]], "relaxed_in": "r²SCAN", "starting_structure": "a calculated one from the Materials Project"}, "ground_state": {"method": "r²SCAN", "program": "our DFT code", "energy_above_hull_meV_per_atom": 46, "magnetic_order": "antiferromagnetic"}, "notes_on_the_results": {"notes": ["The remaining notes are on the crystal's structure and ground state.", "In its magnetic order, a distortion shifts atoms by up to 0.02 Å, which is averaged out in the structure that is given."]}, "run_times": {"this_property": ["Our DFT code, r²SCAN single point with Bader charges (36 atoms, 200 k-points, spin-polarised): 3.5 min on 16 vCPUs (AMD EPYC)."]}}